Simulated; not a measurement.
{"formula": "FeCm3O6", "space_group": "Cmc2_1", "property": "magnetic ordering temperature, exchange couplings and magnons", "method": {"name": "r²SCAN linear response, with a classical Monte Carlo", "program": "The DFT code and UppASD 6.0.2", "known_error": "On insulators it came within a fifth of the measured ordering temperature for 10 of 16 in our first test, but within a quarter for only 3 of 11 in a second, where it gave 0.5 to 5 times the measured one."}, "notes": ["These values belong to the calculated collinear order, which may well not be the real one, and another order would have others.", "The spins are turned slightly, with all the electrons free to relax, and the energy is mapped on E = −Σ J e·e over pairs of unit vectors, so a positive J favours parallel spins.", "The response is on a k-mesh of 32 points, with 412 empty bands and a smearing of 0.05 eV.", "The response leaves out the U with which the crystal was relaxed.", "The Curie–Weiss temperature is much rougher than an ordering temperature, and can have the wrong sign where couplings compete.", "For Cr, Mn, Fe and Ni, r²SCAN's couplings are about 1.1 to 1.7 times too strong (judging by Alaei et al., arXiv:2504.15764). Classical spins order too low, which partly hides that in the temperature.", "An element's sites are numbered as they come in the structure.", "The remaining notes are on the crystal's structure and ground state.", "Nearly all the compounds of Cm from which the hull is built are copies of like elements' compounds, so a missing competing phase is likelier than usual.", "In our tests on oxides, the gap in r²SCAN with a U missed measured ones by 0.5 eV on average, and was about as often too wide as too narrow.", "With spin–orbit coupling a gap in r²SCAN+U is usually too narrow, so it needn't be nearer the real one than the gap without.", "r²SCAN+U can choose the wrong magnetic order, or give one to a crystal that really has none."], "caution": "Some of these results are doubtful; see the notes after them.", "values": {"neel_temperature_K": null}, "structure": {"cell": {"a": 9.129, "b": 11.439, "c": 5.575}, "sites": [["Fe", "4a", 0, 0.1925, 0], ["Cm", "4a", 0, 0.396, 0.423], ["Cm", "8b", 0.1917, 0.1059, 0.4678], ["O", "4a", 0, 0.0405, 0.1409], ["O", "4a", 0, 0.2164, 0.6656], ["O", "8b", 0.1569, 0.262, 0.1722], ["O", "8b", 0.1598, 0.4857, 0.6966]], "relaxed_in": "r²SCAN+U (U = 2.5 eV on Fe)", "starting_structure": "a guess, made by putting other elements into another crystal's structure, with its cell estimated from like compounds, by learned potentials and a fit to DFT's volumes"}, "ground_state": {"method": "r²SCAN+U", "program": "dft", "energy_above_hull_meV_per_atom": 1, "magnetic_order": "antiferromagnetic"}, "notes_on_the_results": {"notes": ["Because of the f moments of Cm, none of the figures below is given as a value.", "In this calculation it is an insulator. Its spins are Fe 4.56, Cm1 6.89 and Cm2 6.87 μB, as the DFT code shares out the whole cell's spin among its atoms, which gives them much of what they induce around them. The moments on O1 (0.18 μB), O2 (0.15 μB) and O3 (0.19 μB) count as induced, and not as spins. Spin–orbit coupling is left out, and the functional describes the f moments of Cm badly, so what follows may be far from the truth.", "The chief couplings in meV, each with the first atom's number of such neighbours and how their spins lie: Fe–Cm2 −17.4 (2 at 3.29 Å, opposed), −13.8 (2 at 3.58 Å, opposed), −9.6 (2 at 3.64 Å, opposed), −6.7 (2 at 3.84 Å, parallel); Fe–Cm1 −18.0 (1 at 3.31 Å, opposed); Cm2–Cm2 −3.9 (1 at 3.50 Å, parallel); Cm1–Cm1 −4.3 (2 at 3.66 Å, opposed); Cm1–Cm2 −4.9 (2 at 3.71 Å, opposed). They are chosen by strength, number and nearness, and the strongest left out is Fe–Cm1 −8.6 (1 at 3.97 Å, opposed).", "All of one atom's couplings add up to: Fe +94.0, Cm1 +24.2, Cm2 +31.4 meV. In such a sum each counts as positive where it favours this order. The model fades them out between 7 and 14 Å, and each sum is of the faded ones, though the chief couplings are given whole. In the model, parallel spins lie 64 meV per spin above this order, with the structure held.", "Cooled in UppASD, the model ends in a spiral or canted state, 3.5 meV per spin below this order. That gain is 13.4% of the cooled state's energy. In that state the Cm2–Cm2 pairs at 3.69 Å that are opposed in this order have a mean cosine of +0.73, and the Fe–Cm2 pairs at 3.84 Å that are parallel in this order have a mean cosine of −0.88.", "In a classical Monte Carlo (UppASD) the cooled state orders at 107 K, against 260 K in mean field. That state isn't the collinear order that was calculated. Couplings from small turns may not hold so far from the calculated order, so they suggest only that turning some spins would lower it. The Curie–Weiss temperature is −286 K for these classical spins.", "With the same couplings, quantum spins that all had one S would have mean-field and Curie–Weiss temperatures (S + 1)/S times as large as these classical ones. But the model's moments differ in size, and if the real spins do too, no such factor holds.", "The remaining notes are on the crystal's structure and ground state.", "The ground state's band edges weren't searched for again with spin–orbit coupling, so its gap with that may be too wide."]}, "run_times": {"this_property": ["r²SCAN single point (40 atoms, 45 k-points, spin-polarised, light settings): 93 s on 16 vCPUs (Intel Xeon).", "r²SCAN single point with exchange couplings (40 atoms, 32 k-points, spin-polarised): 52 min on 32 vCPUs (Intel Xeon).", "UppASD, classical Heisenberg Monte Carlo temperature scan with the model's ground state (16 spins and 2,524 couplings per cell, supercells of some thousands of spins): 30 s on 16 vCPUs (Intel Xeon).", "Together these used 28 vCPU-hours."]}}